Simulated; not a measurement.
{"formula": "Sc5S6", "space_group": "C2/m", "property": "plasma frequency and Fermi velocity", "method": {"name": "r²SCAN", "program": "The DFT code and BoltzTraP2 26.3.1", "known_error": "In our tests on 28 metals, its plasma frequencies missed the measured ones by 13% in the median and were mostly too high, most of all in the magnets Fe and FeSn, at 1.7 and 2.6 times the measured."}, "notes": ["BoltzTraP2 interpolated the bands from 2114 irreducible k-points. The sums over the Fermi surface are at 300 K, without spin–orbit coupling. The plasma frequency is Drude's, unscreened. All electrons are taken to have one mean free path λ, which isn't calculated. Correlations that make electrons heavier are left out."], "structure": {"cell": {"a": 6.364, "b": 11.001, "c": 6.349, "beta": 109.54}, "sites": [["Sc", "2a", 0, 0, 0], ["Sc", "4g", 0, 0.3371, 0], ["Sc", "4h", 0, 0.1655, 0.5], ["S", "4i", 0.2494, 0, 0.7471], ["S", "8j", 0.2488, 0.1674, 0.2485]], "relaxed_in": "r²SCAN", "starting_structure": "a calculated one from the Alexandria database"}, "values": {"plasma_frequency_eV": 4.19, "rms_fermi_velocity_1e5_m_per_s": 5.52, "resistivity_times_mean_free_path_1e-16_ohm_m2": 16.1, "lowest_plasma_frequency_eV": 3.75, "highest_plasma_frequency_eV": 4.73, "resistivity_times_mean_free_path_along_best_axis_1e-16_ohm_m2": 13.0, "resistivity_times_mean_free_path_along_worst_axis_1e-16_ohm_m2": 19.7}, "ground_state": {"method": "r²SCAN", "program": "dft", "energy_above_hull_meV_per_atom": 0, "magnetic_order": "none"}, "notes_on_the_results": {"notes": ["The plasma frequency is 4.73 eV at 19° from the normal to the ab plane, 4.05 along b and 3.75 at 19° from a, with a root mean square of 4.19.", "The resistivity times λ is 13.0 × 10⁻¹⁶ Ω m² at 17° from the normal to the ab plane, 17.2 along b and 19.7 at 17° from a, with a harmonic mean of 16.1."]}, "run_times": {"this_property": ["r²SCAN single point with band energies, 7 runs (11 atoms, 6×6×6 k-mesh): from 12 s (bands at 286 k-points) to 42 s (bands at 2,114 k-points) on 16 vCPUs (AMD EPYC), summing to 2.1 min.", "BoltzTraP2, band interpolation and Boltzmann transport, 4 runs (11 atoms, 5 bands): from 4 s (109 irreducible k-points) to 23 s (2,114 irreducible k-points) on 4 vCPUs (AMD EPYC), summing to 38 s.", "Together these used 36 vCPU-minutes."]}}